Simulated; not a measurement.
{"formula": "Co3RhAs4", "space_group": "Pm", "property": "magnetic moments under pressure", "method": {"name": "r²SCAN, from cells of slightly less and more volume with the shape and atoms relaxed, at 0 K", "program": "dft", "known_error": "In our tests of r²SCAN on three strongly magnetic metals, the net moment's fall with pressure was within 12% of the measured one in two of them, but three times too small in YFe₂, and in 29 crystals whose d ln m/d ln V was 1 or more, another meta-GGA found no magnetic order in half, and typically differed by a factor of two in the rest."}, "notes": ["The remaining notes are on the crystal's structure and ground state.", "r²SCAN puts the magnetic metals Cr, Fe and Co too low in energy beside many of their compounds, so one that has been made can seem unstable, most of all where that element is among its competing phases.", "r²SCAN can give a metal moments that are too large, or that the real one lacks, and can choose the wrong order."], "values": {"log_moment_slope_with_log_volume": 2.39, "hydrostatic_bulk_modulus_GPa": 160}, "structure": {"cell": {"a": 5.329, "b": 3.501, "c": 5.95, "beta": 90.15}, "sites": [["Co", "1a", 0, 0, 0], ["Co", "1a", 0.4965, 0, 0.9156], ["Co", "1b", 0.4958, 0.5, 0.5115], ["Rh", "1b", 0.9955, 0.5, 0.4088], ["As", "1a", 0.3117, 0, 0.2885], ["As", "1a", 0.7846, 0, 0.6325], ["As", "1b", 0.2059, 0.5, 0.8004], ["As", "1b", 0.6952, 0.5, 0.1117]], "relaxed_in": "r²SCAN", "starting_structure": "a calculated one from the Open Quantum Materials Database"}, "ground_state": {"method": "r²SCAN", "program": "dft", "energy_above_hull_meV_per_atom": 56, "magnetic_order": "ferromagnetic"}, "notes_on_the_results": {"notes": ["With 2% less and more volume (steps of 0.02 in ln V), and the shape and atoms relaxed, in the same magnetic order, the pressure changes by +3.36 and −3.04 GPa, which is a bulk modulus of 160 GPa. Each 1% of volume changes a by 0.26%, b by 0.31% and c by 0.42%, and the angles too.", "The integral of the spin density's size, which is 0.23 μB per atom, changes by −4.44% when squeezed and by +5.13% when stretched, so d ln m/d ln V is 2.39. The net moment changes by −0.044 and +0.050 μB per formula unit."]}, "run_times": {"this_property": ["r²SCAN relaxation in a fixed cell, 7 runs (8 atoms, 784 k-points, spin-polarised): from 69 s (2 steps) to 3.5 min (5 steps) on 16 vCPUs, summing to 15 min."]}}